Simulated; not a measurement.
{"formula": "CaEuZn2Ge2", "space_group": "P-3m1", "property": "magnetic ground state among collinear orders", "method": {"name": "r²SCAN", "program": "dft", "known_error": "On compounds whose moments are Eu's in our tests, it told rightly whether a magnet has a net moment or is an antiferromagnet in 40 of 65, gave a net moment to 25 of the 51 antiferromagnets, and gave moments to all 6 that have no magnetic order. Its competing phases and elements may have used any of our builds. Put on one zero, their energies agreed within 0.13 meV per atom in nine of ten, but about one magnetic run in fifty ended in another state."}, "notes": ["The moments are spins alone, and a site's is that within a sphere whose radius is about 0.4 of its atom's shortest bond.", "The polarisation is averaged over about 0.1 eV.", "Eu's filled 4f levels lie too high, and can add states of one spin at the Fermi level, so the polarisation may be far too large.", "r²SCAN puts Eu's filled 4f levels too high, which narrows the gap of a compound of divalent Eu or closes it, and its volume can be 5% too small.", "r²SCAN can choose the wrong magnetic order in a metal."], "caution": "Some of these results are doubtful; see the notes after them.", "values": {"magnetic_order": "ferromagnetic", "kind_of_order_is_decided_in_this_method": false, "net_moment_μB_per_formula_unit": 7.04, "magnetisation_T": 0.62, "site_moments_μB": {"Eu": 6.83}, "spin_polarisation_at_fermi_level_percent": 88, "list_of_orders": [{"order": "parallel spins", "energy_meV_per_magnetic_atom": 0}, {"order": "spins opposed in none of the Eu–Eu pairs at 4.27 Å, none at 7.40 Å and all at 8.43 Å", "energy_meV_per_magnetic_atom": 5.2}, {"order": "spins opposed in 1/3 of the Eu–Eu pairs at 4.27 Å, 2/3 at 7.40 Å and none at 8.43 Å", "energy_meV_per_magnetic_atom": 13.8}, {"order": "spins opposed in 2/3 of the Eu–Eu pairs at 4.27 Å, 2/3 at 7.40 Å and all at 8.43 Å", "energy_meV_per_magnetic_atom": 22}]}, "structure": {"cell": {"a": 4.271, "c": 8.432}, "sites": [["Ca", "1a", 0, 0, 0], ["Eu", "1b", 0, 0, 0.5], ["Zn", "2d", "1/3", "2/3", 0.2471], ["Ge", "2d", "1/3", "2/3", 0.7531]], "relaxed_in": "r²SCAN", "starting_structure": "a calculated one from the Open Quantum Materials Database"}, "ground_state": {"method": "r²SCAN", "program": "dft", "energy_above_hull_meV_per_atom": 1}, "notes_on_the_results": {"notes": ["By their coarse meshes of k-points, the list's energies can be several meV off.", "The magnetic order is undecided, since the lowest states are too close to rank with confidence. One of them has opposed spins and no net moment, and the values are for another.", "This is the lowest state found from six collinear starts. The list's distances and energies, per Eu, are from rougher runs with fewer k-points, on the structure relaxed from parallel spins. With the full k-points, and relaxed only where that promised a gain, the best other state lies 3.8 meV per Eu higher. The list leaves out further states, from +22 up."]}}